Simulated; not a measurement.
{"series": "A film of a wurtzite-type crystal (0001), 8 cation planes thick, at the polar bulk's lattice, between W-ended WN(0001) electrodes", "what_changes": "the film", "about": "These values are gathered from the members' own records, and the series may have further members that aren't given here. A pair of members is compared in the methods that have both. The methods disagree on it if two put it in opposite orders, each by more than any stated margin, and it's otherwise too close to tell if one is within that margin. Signs are counted likewise. A percentage is null where the mean size is within the margin. Agreement between methods doesn't show that they're right.", "quantities": [{"quantity": "the electron barrier at the top electrode, with the polarisation pointing towards it, with HSE06's band edges, in eV", "methods_and_checks": ["Each is a shorted, periodic stack at 0 K, relaxed in r²SCAN+rVV10 in VASP from one domain, with interfaces that the learned potential PET-MAD proposed. The other methods are single points on that structure. The electrodes are strained onto the film, by amounts and in cells that can differ between members. An alloy is one ordered arrangement. A stack with an electrode of pure Fe, Co or Ni has collinear spin, and any other has no spin, even if it's magnetic. A barrier is the distance from the Fermi level to the film's band edge, extrapolated to its outermost cations along the straight line of the electrostatic potential at its middle's atoms, whose slope is the field. In a polar (001) fluorite that line is fitted with a tail from each face, which falls to 31% a plane, so its field is the one that the middle would have without the faces' distortions. The values with HSE06's edges are r²SCAN+rVV10's, moved by HSE06's shift of the edge in the film's bulk, so for one bulk their changes are r²SCAN+rVV10's own. These ideal interfaces miss our marks against measured ones, which are rough, oxidised and full of defects. Our 52 barriers with HSE06's edges are a mean of 0.6 eV (28%) off, counting three that we couldn't calculate as wholly wrong, and their changes between electrodes 0.47 eV (94%), with 71% of signs right. In GaN the Fermi level always came out too near the valence band, by up to 1.2 eV. In our own tests, HSE06 in the whole stack differed from its edges alone by a mean of 0.15 eV, and by up to 0.7 (25%). An electrode twice as thick moved two stacks' barriers by up to 0.07 eV (3%), and Quantum ESPRESSO matched VASP's PBEsol barriers to a mean of 0.01 eV (under 1%). Faces of nearly the same energy can have very different barriers, and the search can miss a lower one. Between HfO₂, Hf₀.₅Zr₀.₅O₂ and ZrO₂ on one electrode, beyond the usual shift between those films, 30% of the barriers differed by over 0.25 eV (14% of their mean), and the worst by 2.5 eV, which can reverse the change on switching. So such a difference may come from the face that was found, and not from the film or electrode."], "members": [{"member": "AlN", "note": "Its cell has 58 Å², with an electrode strained by up to 3%.", "HSE06's edges on r²SCAN+rVV10's line-up": 3.17}, {"member": "Al₀.₆₇Sc₀.₃₃N", "note": "Its cell has 28 Å², with an electrode strained by up to 0%.", "HSE06's edges on r²SCAN+rVV10's line-up": 1.88}, {"member": "Al₀.₈₆B₀.₁₄N", "note": "Its cell has 56 Å², with an electrode strained by up to 6%. ", "HSE06's edges on r²SCAN+rVV10's line-up": 2.63}, {"member": "Al₀.₈₆Sc₀.₁₄N", "note": "Its cell has 61 Å², with an electrode strained by up to 1%.", "HSE06's edges on r²SCAN+rVV10's line-up": 2.44}, {"member": "GaN", "note": "Its cell has 26 Å², with an electrode strained by up to 3%. The film is reconstructed at the face that the polarisation points towards, which can move a barrier by several tenths of an eV. It has doubts on the k-mesh. ", "HSE06's edges on r²SCAN+rVV10's line-up": 0.64}, {"member": "Ga₀.₆₇Sc₀.₃₃N", "note": "Its cell has 28 Å², with an electrode strained by up to 1%. The film is reconstructed at the face that the polarisation points towards, which can move a barrier by several tenths of an eV. ", "HSE06's edges on r²SCAN+rVV10's line-up": 1.43}, {"member": "ZnO", "note": "Its cell has 27 Å², with an electrode strained by up to 1%. The film is reconstructed at both faces, which can move a barrier by several tenths of an eV. ", "HSE06's edges on r²SCAN+rVV10's line-up": -0.89}, {"member": "Zn₀.₆₇Mg₀.₃₃O", "note": "Its cell has 27 Å², with an electrode strained by up to 1%. The film is reconstructed at the face that the polarisation points towards, which can move a barrier by several tenths of an eV. ", "HSE06's edges on r²SCAN+rVV10's line-up": -0.36}]}, {"quantity": "the electron barrier at the top electrode, with the polarisation pointing towards it, in eV", "methods_and_checks": ["Each is a shorted, periodic stack at 0 K, relaxed in r²SCAN+rVV10 in VASP from one domain, with interfaces that the learned potential PET-MAD proposed. The other methods are single points on that structure. The electrodes are strained onto the film, by amounts and in cells that can differ between members. An alloy is one ordered arrangement. A stack with an electrode of pure Fe, Co or Ni has collinear spin, and any other has no spin, even if it's magnetic. A barrier is the distance from the Fermi level to the film's band edge, extrapolated to its outermost cations along the straight line of the electrostatic potential at its middle's atoms, whose slope is the field. In a polar (001) fluorite that line is fitted with a tail from each face, which falls to 31% a plane, so its field is the one that the middle would have without the faces' distortions. These ideal interfaces miss our marks against measured ones, which are rough, oxidised and full of defects. Our 52 barriers with HSE06's edges are a mean of 0.6 eV (28%) off, counting three that we couldn't calculate as wholly wrong, and their changes between electrodes 0.47 eV (94%), with 71% of signs right. In GaN the Fermi level always came out too near the valence band, by up to 1.2 eV. In our own tests, HSE06 in the whole stack differed from its edges alone by a mean of 0.15 eV, and by up to 0.7 (25%). An electrode twice as thick moved two stacks' barriers by up to 0.07 eV (3%), and Quantum ESPRESSO matched VASP's PBEsol barriers to a mean of 0.01 eV (under 1%). Faces of nearly the same energy can have very different barriers, and the search can miss a lower one. Between HfO₂, Hf₀.₅Zr₀.₅O₂ and ZrO₂ on one electrode, beyond the usual shift between those films, 30% of the barriers differed by over 0.25 eV (14% of their mean), and the worst by 2.5 eV, which can reverse the change on switching. So such a difference may come from the face that was found, and not from the film or electrode."], "members": [{"member": "AlN", "note": "Its cell has 58 Å², with an electrode strained by up to 3%.", "r²SCAN+rVV10": 3.07, "PBEsol": 2.58, "LDA": 2.67, "RPBE": 2.68, "TASK": 3.88}, {"member": "Al₀.₆₇Sc₀.₃₃N", "note": "Its cell has 28 Å², with an electrode strained by up to 0%.", "r²SCAN+rVV10": 1.54, "PBEsol": 1.27, "LDA": 1.22, "RPBE": 1.38, "TASK": 1.92}, {"member": "Al₀.₈₆B₀.₁₄N", "note": "Its cell has 56 Å², with an electrode strained by up to 6%. ", "r²SCAN+rVV10": 2.51, "PBEsol": 2.12, "LDA": 2.2, "RPBE": 2.19, "TASK": 3.21}, {"member": "Al₀.₈₆Sc₀.₁₄N", "note": "Its cell has 61 Å², with an electrode strained by up to 1%.", "r²SCAN+rVV10": 2.12, "PBEsol": 1.81, "LDA": 1.75, "RPBE": 1.92, "TASK": 2.5}, {"member": "GaN", "note": "Its cell has 26 Å², with an electrode strained by up to 3%. The film is reconstructed at the face that the polarisation points towards, which can move a barrier by several tenths of an eV. It has doubts on the k-mesh. ", "r²SCAN+rVV10": 0.26, "PBEsol": 0.06, "RPBE": 0.12}, {"member": "Ga₀.₆₇Sc₀.₃₃N", "note": "Its cell has 28 Å², with an electrode strained by up to 1%. The film is reconstructed at the face that the polarisation points towards, which can move a barrier by several tenths of an eV. ", "r²SCAN+rVV10": 1.1, "PBEsol": 0.86, "LDA": 0.91, "RPBE": 0.96}, {"member": "ZnO", "note": "Its cell has 27 Å², with an electrode strained by up to 1%. The film is reconstructed at both faces, which can move a barrier by several tenths of an eV. ", "r²SCAN+rVV10": -1.34, "PBEsol": -1.37, "LDA": -1.36, "RPBE": -1.35}, {"member": "Zn₀.₆₇Mg₀.₃₃O", "note": "Its cell has 27 Å², with an electrode strained by up to 1%. The film is reconstructed at the face that the polarisation points towards, which can move a barrier by several tenths of an eV. ", "r²SCAN+rVV10": -0.75, "PBEsol": -0.85, "LDA": -0.84, "RPBE": -0.8}]}, {"quantity": "the electron barrier at the top electrode, with the polarisation pointing away from it, with HSE06's band edges, in eV", "methods_and_checks": ["Each is a shorted, periodic stack at 0 K, relaxed in r²SCAN+rVV10 in VASP from one domain, with interfaces that the learned potential PET-MAD proposed. The other methods are single points on that structure. The electrodes are strained onto the film, by amounts and in cells that can differ between members. An alloy is one ordered arrangement. A stack with an electrode of pure Fe, Co or Ni has collinear spin, and any other has no spin, even if it's magnetic. A barrier is the distance from the Fermi level to the film's band edge, extrapolated to its outermost cations along the straight line of the electrostatic potential at its middle's atoms, whose slope is the field. In a polar (001) fluorite that line is fitted with a tail from each face, which falls to 31% a plane, so its field is the one that the middle would have without the faces' distortions. The values with HSE06's edges are r²SCAN+rVV10's, moved by HSE06's shift of the edge in the film's bulk, so for one bulk their changes are r²SCAN+rVV10's own. These ideal interfaces miss our marks against measured ones, which are rough, oxidised and full of defects. Our 52 barriers with HSE06's edges are a mean of 0.6 eV (28%) off, counting three that we couldn't calculate as wholly wrong, and their changes between electrodes 0.47 eV (94%), with 71% of signs right. In GaN the Fermi level always came out too near the valence band, by up to 1.2 eV. In our own tests, HSE06 in the whole stack differed from its edges alone by a mean of 0.15 eV, and by up to 0.7 (25%). An electrode twice as thick moved two stacks' barriers by up to 0.07 eV (3%), and Quantum ESPRESSO matched VASP's PBEsol barriers to a mean of 0.01 eV (under 1%). Faces of nearly the same energy can have very different barriers, and the search can miss a lower one. Between HfO₂, Hf₀.₅Zr₀.₅O₂ and ZrO₂ on one electrode, beyond the usual shift between those films, 30% of the barriers differed by over 0.25 eV (14% of their mean), and the worst by 2.5 eV, which can reverse the change on switching. So such a difference may come from the face that was found, and not from the film or electrode."], "members": [{"member": "AlN", "note": "Its cell has 58 Å², with an electrode strained by up to 3%.", "HSE06's edges on r²SCAN+rVV10's line-up": 2.43}, {"member": "Al₀.₆₇Sc₀.₃₃N", "note": "Its cell has 28 Å², with an electrode strained by up to 0%.", "HSE06's edges on r²SCAN+rVV10's line-up": 0.94}, {"member": "Al₀.₈₆B₀.₁₄N", "note": "Its cell has 56 Å², with an electrode strained by up to 6%. ", "HSE06's edges on r²SCAN+rVV10's line-up": 2.35}, {"member": "Al₀.₈₆Sc₀.₁₄N", "note": "Its cell has 61 Å², with an electrode strained by up to 1%.", "HSE06's edges on r²SCAN+rVV10's line-up": 1.69}, {"member": "GaN", "note": "Its cell has 26 Å², with an electrode strained by up to 3%. The film is reconstructed at the face that the polarisation points towards, which can move a barrier by several tenths of an eV. It has doubts on the k-mesh. "}, {"member": "Ga₀.₆₇Sc₀.₃₃N", "note": "Its cell has 28 Å², with an electrode strained by up to 1%. The film is reconstructed at the face that the polarisation points towards, which can move a barrier by several tenths of an eV. ", "HSE06's edges on r²SCAN+rVV10's line-up": 1.4}, {"member": "ZnO", "note": "Its cell has 27 Å², with an electrode strained by up to 1%. The film is reconstructed at both faces, which can move a barrier by several tenths of an eV. ", "HSE06's edges on r²SCAN+rVV10's line-up": 0.66}, {"member": "Zn₀.₆₇Mg₀.₃₃O", "note": "Its cell has 27 Å², with an electrode strained by up to 1%. The film is reconstructed at the face that the polarisation points towards, which can move a barrier by several tenths of an eV. ", "HSE06's edges on r²SCAN+rVV10's line-up": -0.24}]}, {"quantity": "the electron barrier at the top electrode, with the polarisation pointing away from it, in eV", "methods_and_checks": ["Each is a shorted, periodic stack at 0 K, relaxed in r²SCAN+rVV10 in VASP from one domain, with interfaces that the learned potential PET-MAD proposed. The other methods are single points on that structure. The electrodes are strained onto the film, by amounts and in cells that can differ between members. An alloy is one ordered arrangement. A stack with an electrode of pure Fe, Co or Ni has collinear spin, and any other has no spin, even if it's magnetic. A barrier is the distance from the Fermi level to the film's band edge, extrapolated to its outermost cations along the straight line of the electrostatic potential at its middle's atoms, whose slope is the field. In a polar (001) fluorite that line is fitted with a tail from each face, which falls to 31% a plane, so its field is the one that the middle would have without the faces' distortions. These ideal interfaces miss our marks against measured ones, which are rough, oxidised and full of defects. Our 52 barriers with HSE06's edges are a mean of 0.6 eV (28%) off, counting three that we couldn't calculate as wholly wrong, and their changes between electrodes 0.47 eV (94%), with 71% of signs right. In GaN the Fermi level always came out too near the valence band, by up to 1.2 eV. In our own tests, HSE06 in the whole stack differed from its edges alone by a mean of 0.15 eV, and by up to 0.7 (25%). An electrode twice as thick moved two stacks' barriers by up to 0.07 eV (3%), and Quantum ESPRESSO matched VASP's PBEsol barriers to a mean of 0.01 eV (under 1%). Faces of nearly the same energy can have very different barriers, and the search can miss a lower one. Between HfO₂, Hf₀.₅Zr₀.₅O₂ and ZrO₂ on one electrode, beyond the usual shift between those films, 30% of the barriers differed by over 0.25 eV (14% of their mean), and the worst by 2.5 eV, which can reverse the change on switching. So such a difference may come from the face that was found, and not from the film or electrode."], "members": [{"member": "AlN", "note": "Its cell has 58 Å², with an electrode strained by up to 3%.", "r²SCAN+rVV10": 2.33, "PBEsol": 1.87, "LDA": 1.96, "RPBE": 1.94, "TASK": 3.11}, {"member": "Al₀.₆₇Sc₀.₃₃N", "note": "Its cell has 28 Å², with an electrode strained by up to 0%.", "r²SCAN+rVV10": 0.6, "PBEsol": 0.42, "LDA": 0.4, "RPBE": 0.5, "TASK": 0.89}, {"member": "Al₀.₈₆B₀.₁₄N", "note": "Its cell has 56 Å², with an electrode strained by up to 6%. ", "r²SCAN+rVV10": 2.23, "PBEsol": 1.84, "LDA": 1.93, "RPBE": 1.88, "TASK": 2.92}, {"member": "Al₀.₈₆Sc₀.₁₄N", "note": "Its cell has 61 Å², with an electrode strained by up to 1%.", "r²SCAN+rVV10": 1.36, "PBEsol": 1.1, "LDA": 1.06, "RPBE": 1.18, "TASK": 1.7}, {"member": "GaN", "note": "Its cell has 26 Å², with an electrode strained by up to 3%. The film is reconstructed at the face that the polarisation points towards, which can move a barrier by several tenths of an eV. It has doubts on the k-mesh. ", "r²SCAN+rVV10": -0.39, "PBEsol": -0.46, "LDA": -0.43, "RPBE": -0.44}, {"member": "Ga₀.₆₇Sc₀.₃₃N", "note": "Its cell has 28 Å², with an electrode strained by up to 1%. The film is reconstructed at the face that the polarisation points towards, which can move a barrier by several tenths of an eV. ", "r²SCAN+rVV10": 1.07, "PBEsol": 0.88, "LDA": 0.93, "RPBE": 0.96}, {"member": "ZnO", "note": "Its cell has 27 Å², with an electrode strained by up to 1%. The film is reconstructed at both faces, which can move a barrier by several tenths of an eV. ", "r²SCAN+rVV10": 0.22, "LDA": 0.0}, {"member": "Zn₀.₆₇Mg₀.₃₃O", "note": "Its cell has 27 Å², with an electrode strained by up to 1%. The film is reconstructed at the face that the polarisation points towards, which can move a barrier by several tenths of an eV. ", "r²SCAN+rVV10": -0.63, "PBEsol": -0.69, "LDA": -0.68, "RPBE": -0.63}]}, {"quantity": "the upward polarisation in the film's middle, as a share of the bulk's at the same strain, after relaxing from the upward state", "methods_and_checks": ["Each is a shorted, periodic stack at 0 K, relaxed in r²SCAN+rVV10 in VASP from one domain, with interfaces that the learned potential PET-MAD proposed. The other methods are single points on that structure. The electrodes are strained onto the film, by amounts and in cells that can differ between members. An alloy is one ordered arrangement. A stack with an electrode of pure Fe, Co or Ni has collinear spin, and any other has no spin, even if it's magnetic. The barriers' changes on switching also miss our mark. Eight are a mean of 0.7 eV (130%) from measured ones, which is worse than guessing no change. SrRuO₃'s screening length on BaTiO₃ is 2.1 and 3.4 times two measured ones. An electrode twice as thick moved two stacks' changes by 0.05 eV (14 and 10%). Faces of nearly the same energy can have very different barriers, and the search can miss a lower one. Between HfO₂, Hf₀.₅Zr₀.₅O₂ and ZrO₂ on one electrode, beyond the usual shift between those films, 30% of the barriers differed by over 0.25 eV (14% of their mean), and the worst by 2.5 eV, which can reverse the change on switching. So such a difference may come from the face that was found, and not from the film or electrode."], "members": [{"member": "AlN", "note": "Its cell has 58 Å², with an electrode strained by up to 3%.", "r²SCAN+rVV10": 1.01}, {"member": "Al₀.₆₇Sc₀.₃₃N", "note": "Its cell has 28 Å², with an electrode strained by up to 0%.", "r²SCAN+rVV10": 1.05}, {"member": "Al₀.₈₆B₀.₁₄N", "note": "Its cell has 56 Å², with an electrode strained by up to 6%. ", "r²SCAN+rVV10": 1.01}, {"member": "Al₀.₈₆Sc₀.₁₄N", "note": "Its cell has 61 Å², with an electrode strained by up to 1%.", "r²SCAN+rVV10": 1.02}, {"member": "GaN", "note": "Its cell has 26 Å², with an electrode strained by up to 3%. The film is reconstructed at the face that the polarisation points towards, which can move a barrier by several tenths of an eV. It has doubts on the k-mesh. ", "r²SCAN+rVV10": 1.01}, {"member": "Ga₀.₆₇Sc₀.₃₃N", "note": "Its cell has 28 Å², with an electrode strained by up to 1%. The film is reconstructed at the face that the polarisation points towards, which can move a barrier by several tenths of an eV. ", "r²SCAN+rVV10": 1.01}, {"member": "ZnO", "note": "Its cell has 27 Å², with an electrode strained by up to 1%. The film is reconstructed at both faces, which can move a barrier by several tenths of an eV. ", "r²SCAN+rVV10": 0.95}, {"member": "Zn₀.₆₇Mg₀.₃₃O", "note": "Its cell has 27 Å², with an electrode strained by up to 1%. The film is reconstructed at the face that the polarisation points towards, which can move a barrier by several tenths of an eV. ", "r²SCAN+rVV10": 1.0}]}, {"quantity": "the top electrode's electron barrier with the polarisation pointing away from it, less that with it pointing towards it, in eV", "methods_and_checks": ["Each is a shorted, periodic stack at 0 K, relaxed in r²SCAN+rVV10 in VASP from one domain, with interfaces that the learned potential PET-MAD proposed. The other methods are single points on that structure. The electrodes are strained onto the film, by amounts and in cells that can differ between members. An alloy is one ordered arrangement. A stack with an electrode of pure Fe, Co or Ni has collinear spin, and any other has no spin, even if it's magnetic. A barrier is the distance from the Fermi level to the film's band edge, extrapolated to its outermost cations along the straight line of the electrostatic potential at its middle's atoms, whose slope is the field. In a polar (001) fluorite that line is fitted with a tail from each face, which falls to 31% a plane, so its field is the one that the middle would have without the faces' distortions. A cubic electrode on a perovskite starts from one registry in both polarities, and otherwise each polarity has its own lowest interfaces. A change in their bonding can outweigh the imperfect screening, and reverse the sign. The barriers' changes on switching also miss our mark. Eight are a mean of 0.7 eV (130%) from measured ones, which is worse than guessing no change. SrRuO₃'s screening length on BaTiO₃ is 2.1 and 3.4 times two measured ones. An electrode twice as thick moved two stacks' changes by 0.05 eV (14 and 10%). Faces of nearly the same energy can have very different barriers, and the search can miss a lower one. Between HfO₂, Hf₀.₅Zr₀.₅O₂ and ZrO₂ on one electrode, beyond the usual shift between those films, 30% of the barriers differed by over 0.25 eV (14% of their mean), and the worst by 2.5 eV, which can reverse the change on switching. So such a difference may come from the face that was found, and not from the film or electrode."]}, {"quantity": "the top electrode's effective screening length, in Å", "methods_and_checks": ["Each is a shorted, periodic stack at 0 K, relaxed in r²SCAN+rVV10 in VASP from one domain, with interfaces that the learned potential PET-MAD proposed. The other methods are single points on that structure. The electrodes are strained onto the film, by amounts and in cells that can differ between members. An alloy is one ordered arrangement. A stack with an electrode of pure Fe, Co or Ni has collinear spin, and any other has no spin, even if it's magnetic. A barrier is the distance from the Fermi level to the film's band edge, extrapolated to its outermost cations along the straight line of the electrostatic potential at its middle's atoms, whose slope is the field. In a polar (001) fluorite that line is fitted with a tail from each face, which falls to 31% a plane, so its field is the one that the middle would have without the faces' distortions. The effective screening length is ε₀ times the barrier's change on switching, over the displacement field's. A cubic electrode on a perovskite starts from one registry in both polarities, and otherwise each polarity has its own lowest interfaces. A change in their bonding can outweigh the imperfect screening, and reverse the sign. The barriers' changes on switching also miss our mark. Eight are a mean of 0.7 eV (130%) from measured ones, which is worse than guessing no change. SrRuO₃'s screening length on BaTiO₃ is 2.1 and 3.4 times two measured ones. An electrode twice as thick moved two stacks' changes by 0.05 eV (14 and 10%). Faces of nearly the same energy can have very different barriers, and the search can miss a lower one. Between HfO₂, Hf₀.₅Zr₀.₅O₂ and ZrO₂ on one electrode, beyond the usual shift between those films, 30% of the barriers differed by over 0.25 eV (14% of their mean), and the worst by 2.5 eV, which can reverse the change on switching. So such a difference may come from the face that was found, and not from the film or electrode."]}, {"quantity": "the field along the polarisation, in MV/cm", "methods_and_checks": ["Each is a shorted, periodic stack at 0 K, relaxed in r²SCAN+rVV10 in VASP from one domain, with interfaces that the learned potential PET-MAD proposed. The other methods are single points on that structure. The electrodes are strained onto the film, by amounts and in cells that can differ between members. An alloy is one ordered arrangement. A stack with an electrode of pure Fe, Co or Ni has collinear spin, and any other has no spin, even if it's magnetic. A barrier is the distance from the Fermi level to the film's band edge, extrapolated to its outermost cations along the straight line of the electrostatic potential at its middle's atoms, whose slope is the field. In a polar (001) fluorite that line is fitted with a tail from each face, which falls to 31% a plane, so its field is the one that the middle would have without the faces' distortions. A cubic electrode on a perovskite starts from one registry in both polarities, and otherwise each polarity has its own lowest interfaces. A change in their bonding can outweigh the imperfect screening, and reverse the sign. The barriers' changes on switching also miss our mark. Eight are a mean of 0.7 eV (130%) from measured ones, which is worse than guessing no change. SrRuO₃'s screening length on BaTiO₃ is 2.1 and 3.4 times two measured ones. An electrode twice as thick moved two stacks' changes by 0.05 eV (14 and 10%). Faces of nearly the same energy can have very different barriers, and the search can miss a lower one. Between HfO₂, Hf₀.₅Zr₀.₅O₂ and ZrO₂ on one electrode, beyond the usual shift between those films, 30% of the barriers differed by over 0.25 eV (14% of their mean), and the worst by 2.5 eV, which can reverse the change on switching. So such a difference may come from the face that was found, and not from the film or electrode."]}, {"quantity": "the electron barrier with the polarisation pointing away from the electrode, where HSE06 was also run in the whole stack, in eV", "methods_and_checks": ["Each is a shorted, periodic stack at 0 K, relaxed in r²SCAN+rVV10 in VASP from one domain, with interfaces that the learned potential PET-MAD proposed. The other methods are single points on that structure. The electrodes are strained onto the film, by amounts and in cells that can differ between members. An alloy is one ordered arrangement. A stack with an electrode of pure Fe, Co or Ni has collinear spin, and any other has no spin, even if it's magnetic. A barrier is the distance from the Fermi level to the film's band edge, extrapolated to its outermost cations along the straight line of the electrostatic potential at its middle's atoms, whose slope is the field. In a polar (001) fluorite that line is fitted with a tail from each face, which falls to 31% a plane, so its field is the one that the middle would have without the faces' distortions. The values with HSE06's edges are r²SCAN+rVV10's, moved by HSE06's shift of the edge in the film's bulk, so for one bulk their changes are r²SCAN+rVV10's own. These ideal interfaces miss our marks against measured ones, which are rough, oxidised and full of defects. Our 52 barriers with HSE06's edges are a mean of 0.6 eV (28%) off, counting three that we couldn't calculate as wholly wrong, and their changes between electrodes 0.47 eV (94%), with 71% of signs right. In GaN the Fermi level always came out too near the valence band, by up to 1.2 eV. In our own tests, HSE06 in the whole stack differed from its edges alone by a mean of 0.15 eV, and by up to 0.7 (25%). An electrode twice as thick moved two stacks' barriers by up to 0.07 eV (3%), and Quantum ESPRESSO matched VASP's PBEsol barriers to a mean of 0.01 eV (under 1%). Faces of nearly the same energy can have very different barriers, and the search can miss a lower one. Between HfO₂, Hf₀.₅Zr₀.₅O₂ and ZrO₂ on one electrode, beyond the usual shift between those films, 30% of the barriers differed by over 0.25 eV (14% of their mean), and the worst by 2.5 eV, which can reverse the change on switching. So such a difference may come from the face that was found, and not from the film or electrode."], "members": [{"member": "Al₀.₆₇Sc₀.₃₃N", "note": "Its cell has 28 Å², with an electrode strained by up to 0%.", "HSE06's edges on r²SCAN+rVV10's line-up": 0.94, "HSE06 in the whole stack": 0.99}, {"member": "GaN", "note": "Its cell has 26 Å², with an electrode strained by up to 3%. The film is reconstructed at the face that the polarisation points towards, which can move a barrier by several tenths of an eV. It has doubts on the k-mesh. ", "HSE06 in the whole stack": -0.06}]}, {"quantity": "the electron barrier with the polarisation pointing towards the electrode, where HSE06 was also run in the whole stack, in eV", "methods_and_checks": ["Each is a shorted, periodic stack at 0 K, relaxed in r²SCAN+rVV10 in VASP from one domain, with interfaces that the learned potential PET-MAD proposed. The other methods are single points on that structure. The electrodes are strained onto the film, by amounts and in cells that can differ between members. An alloy is one ordered arrangement. A stack with an electrode of pure Fe, Co or Ni has collinear spin, and any other has no spin, even if it's magnetic. A barrier is the distance from the Fermi level to the film's band edge, extrapolated to its outermost cations along the straight line of the electrostatic potential at its middle's atoms, whose slope is the field. In a polar (001) fluorite that line is fitted with a tail from each face, which falls to 31% a plane, so its field is the one that the middle would have without the faces' distortions. The values with HSE06's edges are r²SCAN+rVV10's, moved by HSE06's shift of the edge in the film's bulk, so for one bulk their changes are r²SCAN+rVV10's own. These ideal interfaces miss our marks against measured ones, which are rough, oxidised and full of defects. Our 52 barriers with HSE06's edges are a mean of 0.6 eV (28%) off, counting three that we couldn't calculate as wholly wrong, and their changes between electrodes 0.47 eV (94%), with 71% of signs right. In GaN the Fermi level always came out too near the valence band, by up to 1.2 eV. In our own tests, HSE06 in the whole stack differed from its edges alone by a mean of 0.15 eV, and by up to 0.7 (25%). An electrode twice as thick moved two stacks' barriers by up to 0.07 eV (3%), and Quantum ESPRESSO matched VASP's PBEsol barriers to a mean of 0.01 eV (under 1%). Faces of nearly the same energy can have very different barriers, and the search can miss a lower one. Between HfO₂, Hf₀.₅Zr₀.₅O₂ and ZrO₂ on one electrode, beyond the usual shift between those films, 30% of the barriers differed by over 0.25 eV (14% of their mean), and the worst by 2.5 eV, which can reverse the change on switching. So such a difference may come from the face that was found, and not from the film or electrode."], "members": [{"member": "Al₀.₆₇Sc₀.₃₃N", "note": "Its cell has 28 Å², with an electrode strained by up to 0%.", "HSE06's edges on r²SCAN+rVV10's line-up": 1.88, "HSE06 in the whole stack": 1.99}, {"member": "GaN", "note": "Its cell has 26 Å², with an electrode strained by up to 3%. The film is reconstructed at the face that the polarisation points towards, which can move a barrier by several tenths of an eV. It has doubts on the k-mesh. ", "HSE06's edges on r²SCAN+rVV10's line-up": 0.64, "HSE06 in the whole stack": 0.74}], "agreement": {"margin": 0.05, "HSE06 in the whole stack against HSE06's edges on r²SCAN+rVV10's line-up": {"on_each_member's_sign": {"agree": 2, "disagree": 0}, "on_each_pair's_order": {"agree": 1, "disagree": 0}, "mean_difference": 0.105, "mean_absolute_difference_as_percent_of_the_mean_size": 8.3, "mean_absolute_difference_in_changes_between_members_as_percent_of_their_mean_size": 0.8}}}]}